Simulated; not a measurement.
{"formula": "C30H26Co3O16", "space_group": "P-1", "property": "band gap", "method": {"name": "HSE06, without phonons or spin–orbit coupling", "program": "dft", "known_error": "In our tests on 44 magnetic insulators of 3d metals, HSE06 missed the measured gap, mostly an edge of absorption, by 0.7 eV on average, and was usually too wide."}, "notes": ["The least direct gap is taken within one spin.", "Excitations within a partly filled d shell can absorb light far below this gap.", "Coordinates of k are in the reciprocal axes of the conventional cell.", "The remaining notes are on the crystal's structure and ground state.", "r²SCAN+rVV10 can choose the wrong magnetic order, or give one to a crystal that really has none."], "caution": "The crystal's structure or ground state is in some doubt; see the notes after the results.", "values": {"band_gap_eV": 2.94, "gap_type": "indirect, but nearly direct", "valence_top_at": "zone-boundary point k = (0.5, 0.5, 0)", "conduction_bottom_at": "zone-boundary point k = (0.5, 0, 0.5)", "least_direct_gap_eV": 2.95, "least_direct_gap_at": "zone-boundary point k = (0.5, 0, 0.5)"}, "structure": {"cell": {"a": 6.53, "b": 10.073, "c": 12.24, "alpha": 74.55, "beta": 75.76, "gamma": 86.04}, "sites": [["Co", "1a", 0, 0, 0], ["Co", "2i", 0.4833, 0.0905, 0.0814], ["H", "2i", 0.1144, 0.6275, 0.4929], ["H", "2i", 0.1055, 0.1267, 0.1756], ["H", "2i", 0.1131, 0.2973, 0.3394], ["H", "2i", 0.2003, 0.3669, 0.0553], ["H", "2i", 0.2022, 0.0201, 0.27], ["H", "2i", 0.2562, 0.8834, 0.1136], ["H", "2i", 0.3073, 0.5543, 0.1228], ["H", "2i", 0.2778, 0.2212, 0.92], ["H", "2i", 0.3225, 0.4283, 0.6669], ["H", "2i", 0.4322, 0.6095, 0.7428], ["H", "2i", 0.4298, 0.1567, 0.3628], ["H", "2i", 0.5088, 0.2744, 0.875], ["H", "2i", 0.5111, 0.0787, 0.5599], ["C", "2i", 0.0005, 0.5755, 0.2332], ["C", "2i", 0.0233, 0.3083, 0.5179], ["C", "2i", 0.0738, 0.6831, 0.2763], ["C", "2i", 0.0699, 0.2666, 0.6273], ["C", "2i", 0.0859, 0.4123, 0.1154], ["C", "2i", 0.1227, 0.6343, 0.8467], ["C", "2i", 0.1459, 0.5177, 0.1536], ["C", "2i", 0.1517, 0.2675, 0.4237], ["C", "2i", 0.1887, 0.7482, 0.8882], ["C", "2i", 0.2081, 0.4722, 0.7285], ["C", "2i", 0.2443, 0.1804, 0.6423], ["C", "2i", 0.2701, 0.5744, 0.77], ["C", "2i", 0.2759, 0.118, 0.7618], ["C", "2i", 0.3304, 0.1871, 0.4373], ["C", "2i", 0.3759, 0.1439, 0.5463], ["O", "2i", 0.046, 0.8329, 0.9189], ["O", "2i", 0.1285, 0.1413, 0.8453], ["O", "2i", 0.2198, 0.1114, 0.2179], ["O", "2i", 0.2593, 0.7219, 0.2444], ["O", "2i", 0.2841, 0.9618, 0.046], ["O", "2i", 0.3794, 0.7533, 0.8886], ["O", "2i", 0.3939, 0.2512, 0.9449], ["O", "2i", 0.4367, 0.0464, 0.774]], "relaxed_in": "r²SCAN+rVV10", "starting_structure": "a measured one from the Crystallography Open Database"}, "ground_state": {"method": "r²SCAN+rVV10", "program": "dft", "energy_above_hull_meV_per_atom": 168, "band_gap_eV": 1.17, "magnetic_order": "ferrimagnetic", "kind_of_order_is_decided_in_this_method": false}, "notes_on_the_results": {"notes": ["Both edges belong to the minority spin.", "The remaining notes are on the crystal's structure and ground state.", "Its volume ends 5% smaller than in the measured structure from which it began. The calculation leaves out thermal and zero-point expansion.", "The magnetic order is undecided, since the lowest states are too close to rank with confidence."]}, "run_times": {"this_property": ["HSE06 single point with band energies (75 atoms, 12 k-points, bands at 4 k-points, spin-polarised): 2.3 min on 32 vCPUs (AMD EPYC)."]}}